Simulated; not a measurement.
{"material": "amorphous SiO₂/largely crystalline HfO₂ with an oxide layer of 50% Al and 50% Ca, at 3.6×10¹⁴ cations/cm²", "family": "thinner and thicker dipole layers between amorphous silica and largely crystalline hafnia", "design": {"dopant": "Al", "codopant": "Ca", "share": 50, "cations": 4}, "added_cations_1e14_per_cm2": {"Al": 1.81, "Ca": 1.81}, "method": "Learned potentials made this structure. NEP89 quenched the two films, and PET-MAD relaxed them, and then, with every mass set to 25 u, melted the middle of the stack at 5000 K, held it at 3200 K for 4.5 ps, cooled it to 1400 K in 9 ps and then to 100 K, and relaxed it. r²SCAN at 500 eV (PAW, Γ point, dipole correction) then relaxed it for up to 12 steps, towards 0.12 eV/Å. Atoms tagged 0 stayed where the potentials put them, and those tagged 2 moved as one body. The undoped stacks' and crystalline oxides' values were calculated beforehand in the DFT code, with the same PAW files. A threshold shift is the vacuum step of a blank, which is the same stack with a layer of HfO₂, less this stack's. The blank's layer has as many cations as this one. What HSE06 adds to the blank is taken from a blank with eight. No cell was tested for whether bonds still join the silica to the hafnia.", "check_against_measurements": "At this dose the method failed its check. With La, Al and Y, mean shifts from the blank were 0.165 V off, where predicting no shift gives 0.166, though the three came out in the measured order. From the stack with no layer, which wasn't the check's zero, they were 0.05 V off. The measured values were interpolated or scaled from other doses, and the other elements and quantities are unchecked at this one. Measured with Al alone, in other stacks: +40 mV for each 10¹⁴/cm² (Suarez-Segovia et al., IEEE Electron Device Letters), and +0.12 V for 0.56 nm of its oxide (Zheng et al., IEEE Transactions on Electron Devices, 2022). No measured shift was compared for Ca.", "limits": "There is no silicon channel, gate metal or fixed charge, and the layer was put at the interface by hand. The potentials have no explicit long-range electrostatics. PET-MAD's energies favour large dipoles more than r²SCAN's do, so it probably exaggerates differences between layers. The slab's free faces can set its gap. The melt's height is fixed by an assumed volume for each oxide, which the added thickness mostly repeats.", "note": "This is one small glass. Its step scatters from glass to glass by 0.6 to 1.2 V, depending on the layer, so only the mean of many is a prediction. A state's shares are as the DFT code divides it among the atoms, and another division would give other shares.", "zero_of_the_shifts": "The blank only adds HfO₂ to HfO₂, which should shift nothing, yet its vacuum step lies 0.21 ± 0.05 V from that of the stack with no layer, for an unknown cause. So the zero of these shifts is unsure by about that much, and those from the blank were mostly more negative than the measured ones.", "threshold_shift_of_all_cells_V": {"mean": -0.305, "standard_error": 0.076, "cells": 128, "mean_from_the_stack_with_no_layer": -0.091}, "r2SCAN": {"vacuum_step_hafnia_less_silica_eV": -1.219, "slab_gap_eV": 4.441, "highest_filled_state_shares": {"O": 0.95, "Si": 0.0, "Hf": 0.05, "Ca": 0.0, "Al": 0.0}, "lowest_empty_state_shares": {"O": 0.39, "Si": 0.0, "Hf": 0.6, "Ca": 0.01, "Al": 0.0}, "threshold_shift_V": -1.256, "largest_force_left_eV_per_angstrom": 0.113, "dopants": {"Al": {"effective_coordination_number": 4.38, "oxygen_bond_angstrom": 1.834, "share_of_its_oxygens_on_Si": 0.44, "share_of_its_oxygens_on_Hf": 0.78}, "Ca": {"effective_coordination_number": 5.53, "oxygen_bond_angstrom": 2.415, "share_of_its_oxygens_on_Si": 0.55, "share_of_its_oxygens_on_Hf": 0.55}}, "Si_O_Si_bridges": 42, "oxygens_on_one_Si": 12, "O_O_bonds": 0}, "structure_from_the_learned_potentials": {"cell_angstrom": [10.5, 10.5, 28.0], "elements": "O O O O O O Si Si Si O O O Si O Si Si Si Si O O O O O Si O O O Si O O Si O O O Si O O O Si O O Si O O O O O Si Si O Si O O O O O Si O O Si O Si O Si Si Si O O Si O O O O Hf Hf O Hf Hf O O Hf O O O Hf O O O O O O O Hf O Hf O O O O O Hf Hf O O O Hf Hf Hf O Hf O Hf O O O Hf O Hf O O O O O Hf O O O O O Hf O O Hf O Hf O O O Hf O O Hf Hf O Ca O O Ca Al Al O O O", "tags": "110011000000110100011000011101011011011011000001000010111000010101010111122221121222212121222121212221222112111121121212212111122212111111112212111111111", "positions_angstrom": [[0.654, 5.853, 12.359], [4.049, 7.87, 10.755], [2.245, 6.961, 6.208], [9.739, 0.756, 5.421], [0.311, 1.495, 11.095], [6.122, 9.725, 10.808], [4.377, 3.445, 6.989], [8.325, 4.834, 6.769], [2.793, 5.748, 7.136], [3.972, 4.904, 6.357], [1.731, 2.239, 9.059], [9.006, 8.667, 5.749], [4.573, 9.317, 11.307], [4.188, 6.946, 15.172], [6.05, 4.673, 8.997], [7.88, 0.929, 12.888], [5.438, 9.182, 6.825], [8.047, 7.608, 6.546], [8.058, 1.578, 7.192], [2.351, 2.966, 11.619], [3.444, 5.288, 10.757], [2.16, 9.079, 7.958], [0.265, 2.458, 6.998], [9.608, 6.411, 8.78], [4.755, 3.789, 8.549], [6.833, 3.934, 10.218], [3.713, 4.626, 13.261], [0.018, 10.44, 11.435], [3.973, 8.956, 6.15], [8.929, 4.41, 12.186], [6.451, 1.424, 7.069], [7.088, 1.77, 11.742], [10.474, 3.93, 14.219], [10.213, 9.863, 7.628], [10.102, 5.137, 11.381], [0.344, 4.067, 10.381], [1.187, 9.284, 5.551], [5.624, 6.125, 9.556], [3.58, 4.052, 11.758], [9.506, 5.06, 7.882], [9.407, 6.181, 10.343], [0.78, 2.825, 15.079], [5.422, 9.258, 8.468], [1.712, 4.614, 7.608], [3.032, 2.526, 6.875], [6.487, 8.022, 6.419], [5.645, 2.652, 6.357], [4.087, 6.512, 9.885], [9.346, 2.083, 6.332], [3.34, 6.514, 8.448], [2.411, 8.58, 6.422], [6.914, 4.845, 7.616], [4.26, 9.589, 12.833], [8.411, 7.38, 8.155], [0.348, 9.528, 10.108], [9.014, 10.49, 12.117], [1.162, 2.704, 10.504], [0.404, 7.352, 8.551], [8.251, 6.157, 5.832], [1.647, 2.975, 7.63], [6.047, 0.08, 6.266], [3.138, 4.334, 14.727], [5.942, 1.275, 8.602], [6.434, 3.259, 11.653], [10.173, 9.781, 6.007], [5.445, 0.0, 9.496], [8.738, 3.546, 5.848], [3.981, 0.06, 10.305], [0.667, 8.96, 8.572], [4.809, 3.025, 11.529], [1.066, 10.051, 12.636], [2.382, 2.88, 14.593], [3.668, 1.823, 17.503], [2.153, 4.378, 21.047], [9.15, 4.372, 21.053], [0.401, 0.236, 20.755], [0.406, 6.961, 22.148], [8.636, 7.747, 15.473], [0.998, 1.092, 18.062], [7.404, 5.487, 20.768], [8.344, 4.109, 14.048], [7.404, 0.238, 20.762], [5.655, 5.818, 22.579], [0.385, 2.958, 20.564], [3.902, 1.708, 22.148], [9.156, 3.825, 18.701], [2.151, 0.568, 22.565], [5.733, 3.969, 18.589], [5.65, 3.006, 22.532], [2.247, 9.318, 18.937], [2.161, 8.261, 22.511], [3.92, 8.21, 20.56], [0.397, 1.71, 22.147], [9.045, 7.552, 17.38], [3.911, 6.963, 22.147], [9.247, 9.66, 15.022], [9.157, 8.258, 22.525], [0.85, 7.645, 14.678], [2.157, 5.821, 22.571], [2.145, 3.008, 22.514], [5.656, 9.623, 21.043], [0.364, 8.412, 18.389], [9.153, 0.563, 22.573], [3.906, 0.238, 20.753], [5.661, 8.26, 22.523], [7.423, 8.711, 18.296], [3.853, 3.701, 17.98], [5.656, 4.372, 21.056], [3.894, 6.048, 17.651], [5.581, 5.979, 16.234], [3.716, 8.812, 16.902], [4.265, 7.867, 18.548], [5.648, 0.563, 22.571], [9.166, 9.518, 18.962], [1.981, 5.436, 15.085], [7.4, 1.709, 22.155], [5.609, 9.391, 18.951], [9.152, 9.622, 21.046], [9.219, 6.057, 14.546], [9.159, 5.816, 22.577], [3.91, 2.959, 20.566], [1.363, 6.85, 17.751], [3.908, 5.485, 20.763], [0.754, 9.844, 14.654], [7.206, 9.525, 16.502], [4.25, 4.212, 15.917], [7.821, 1.708, 16.755], [9.144, 3.006, 22.531], [7.398, 2.956, 20.57], [2.154, 9.627, 21.04], [7.234, 4.513, 16.096], [0.402, 5.484, 20.762], [2.568, 0.15, 17.248], [2.115, 4.045, 18.914], [0.499, 2.913, 18.446], [8.439, 2.024, 13.999], [6.604, 4.043, 13.056], [2.668, 10.468, 15.141], [2.352, 7.28, 16.09], [6.136, 7.116, 17.88], [0.4, 8.209, 20.562], [7.408, 6.963, 22.154], [7.495, 3.354, 17.718], [7.41, 8.207, 20.565], [5.24, 9.029, 14.82], [6.97, 0.086, 13.98], [0.357, 1.304, 14.901], [2.994, 0.97, 13.011], [0.462, 5.864, 14.088], [7.933, 0.394, 15.534], [1.028, 9.225, 16.658], [6.779, 7.222, 15.152], [0.7, 3.399, 16.571]]}, "structure_after_r2SCAN": {"cell_angstrom": [10.5, 10.5, 28.0], "elements": "O O O O O O Si Si Si O O O Si O Si Si Si Si O O O O O Si O O O Si O O Si O O O Si O O O Si O O Si O O O O O Si Si O Si O O O O O Si O O Si O Si O Si Si Si O O Si O O O O Hf Hf O Hf Hf O O Hf O O O Hf O O O O O O O Hf O Hf O O O O O Hf Hf O O O Hf Hf Hf O Hf O Hf O O O Hf O Hf O O O O O Hf O O O O O Hf O O Hf O Hf O O O Hf O O Hf Hf O Ca O O Ca Al Al O O O", "tags": "110011000000110100011000011101011011011011000001000010111000010101010111122221121222212121222121212221222112111121121212212111122212111111112212111111111", "positions_angstrom": [[0.704, 5.722, 12.26], [4.061, 7.834, 10.733], [2.245, 6.961, 6.208], [9.739, 0.756, 5.421], [0.329, 1.463, 11.113], [6.18, 9.682, 10.768], [4.377, 3.445, 6.989], [8.325, 4.834, 6.769], [2.793, 5.748, 7.136], [3.972, 4.904, 6.357], [1.731, 2.239, 9.059], [9.006, 8.667, 5.749], [4.648, 9.248, 11.281], [4.347, 6.676, 15.002], [6.05, 4.673, 8.997], [7.927, 0.794, 12.795], [5.438, 9.182, 6.825], [8.047, 7.608, 6.546], [8.058, 1.578, 7.192], [2.369, 2.935, 11.561], [3.49, 5.225, 10.705], [2.16, 9.079, 7.958], [0.265, 2.458, 6.998], [9.608, 6.411, 8.78], [4.755, 3.789, 8.549], [6.843, 3.91, 10.2], [3.837, 4.514, 13.162], [0.075, 10.395, 11.407], [3.973, 8.956, 6.15], [8.935, 4.314, 12.118], [6.451, 1.424, 7.069], [7.137, 1.667, 11.664], [10.59, 3.709, 14.055], [10.213, 9.863, 7.628], [10.091, 5.065, 11.317], [0.297, 3.999, 10.298], [1.187, 9.284, 5.551], [5.647, 6.127, 9.55], [3.638, 3.96, 11.666], [9.506, 5.06, 7.882], [9.398, 6.163, 10.337], [0.908, 2.613, 14.91], [5.422, 9.258, 8.468], [1.712, 4.614, 7.608], [3.032, 2.526, 6.875], [6.487, 8.022, 6.419], [5.645, 2.652, 6.357], [4.102, 6.48, 9.867], [9.346, 2.083, 6.332], [3.34, 6.514, 8.448], [2.411, 8.58, 6.422], [6.914, 4.845, 7.616], [4.364, 9.477, 12.813], [8.411, 7.38, 8.155], [0.377, 9.513, 10.079], [9.062, 10.374, 12.024], [1.154, 2.674, 10.493], [0.404, 7.352, 8.551], [8.251, 6.157, 5.832], [1.647, 2.975, 7.63], [6.047, 0.08, 6.266], [3.268, 4.135, 14.603], [5.942, 1.275, 8.602], [6.472, 3.159, 11.607], [10.173, 9.781, 6.007], [5.47, -0.007, 9.497], [8.738, 3.546, 5.848], [4.026, 0.035, 10.347], [0.667, 8.96, 8.572], [4.848, 2.905, 11.439], [1.174, 9.954, 12.531], [2.51, 2.689, 14.422], [3.92, 1.565, 17.329], [2.383, 4.04, 20.854], [9.38, 4.034, 20.86], [0.631, -0.101, 20.562], [0.636, 6.624, 21.955], [8.794, 7.545, 15.294], [1.21, 0.807, 17.861], [7.634, 5.15, 20.575], [8.433, 3.922, 13.988], [7.634, -0.1, 20.569], [5.886, 5.48, 22.386], [0.616, 2.621, 20.371], [4.132, 1.371, 21.955], [9.372, 3.548, 18.555], [2.381, 0.231, 22.372], [5.933, 3.7, 18.471], [5.88, 2.668, 22.34], [2.494, 9.0, 18.744], [2.391, 7.924, 22.318], [4.15, 7.873, 20.367], [0.627, 1.372, 21.954], [9.231, 7.297, 17.176], [4.141, 6.626, 21.955], [9.407, 9.47, 14.872], [9.387, 7.921, 22.332], [0.971, 7.432, 14.52], [2.387, 5.484, 22.378], [2.375, 2.671, 22.321], [5.886, 9.286, 20.851], [0.571, 8.131, 18.208], [9.383, 0.226, 22.38], [4.136, -0.1, 20.56], [5.891, 7.922, 22.33], [7.628, 8.418, 18.122], [4.062, 3.434, 17.83], [5.886, 4.035, 20.863], [4.079, 5.804, 17.485], [5.754, 5.725, 16.052], [3.921, 8.572, 16.683], [4.454, 7.625, 18.348], [5.878, 0.226, 22.378], [9.38, 9.22, 18.778], [2.095, 5.214, 14.964], [7.63, 1.372, 21.962], [5.821, 9.112, 18.764], [9.382, 9.285, 20.853], [9.364, 5.815, 14.48], [9.389, 5.478, 22.384], [4.14, 2.622, 20.374], [1.514, 6.561, 17.542], [4.138, 5.148, 20.57], [0.908, 9.65, 14.532], [7.385, 9.252, 16.335], [4.397, 3.958, 15.764], [7.994, 1.434, 16.662], [9.374, 2.669, 22.338], [7.628, 2.619, 20.377], [2.384, 9.29, 20.847], [7.393, 4.234, 15.992], [0.633, 5.147, 20.569], [2.802, -0.095, 17.078], [2.32, 3.736, 18.731], [0.703, 2.622, 18.26], [8.512, 1.846, 13.924], [6.652, 3.876, 13.044], [2.793, 10.333, 15.008], [2.507, 7.057, 15.913], [6.329, 6.85, 17.677], [0.63, 7.871, 20.369], [7.639, 6.626, 21.962], [7.689, 3.073, 17.627], [7.64, 7.87, 20.372], [5.417, 8.774, 14.692], [7.068, -0.108, 13.873], [0.461, 1.103, 14.743], [3.121, 0.867, 12.889], [0.58, 5.642, 13.983], [8.082, 0.166, 15.398], [1.256, 8.952, 16.492], [6.951, 6.961, 14.969], [0.866, 3.172, 16.406]]}, "run_times": ["melt and quench of 2 cells with the learned potential PET-MAD, 64 runs (153 atoms): 3,004 to 7,152 s each on 4 vCPUs (AMD EPYC).", "r²SCAN relaxation, 128 runs (153 atoms): 80 to 699 s each on 16 vCPUs (AMD EPYC, Intel Xeon).", "HSE06 single point, 4 runs (153 atoms): 375 to 753 s each on 16 vCPUs (AMD EPYC, Intel Xeon)."]}